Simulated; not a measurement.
{"material": "amorphous GeO₂", "defect": "Re in place of Ge", "method": "These results are calculated by density functional theory, in the hybrid HSE06 unless a key names another functional. The film is modelled by 6 periodic cells, with no surface, which were chosen from 11 for a low energy and a wide gap. First the learned potential PET-MAD-S 1.6 quenched them from the melt at about 60 K/ps, with springs to keep hot anions from pairing. r²SCAN then aged each by keeping whichever of over 100 local disturbances lowered it, and r²SCAN+rVV10 relaxed it to zero stress. Plain r²SCAN then relaxed its atoms once more. Each site is a random Ge atom of a cell. The film only relaxes about the defect, and isn't melted or annealed with it, so an impurity that was there during growth may be bonded otherwise. Our plane-wave PAW DFT code relaxed each charge at fixed volume and spin, first in r²SCAN (500 eV) from distorted starts and from the neighbouring charges' structures, and then in HSE06 (450 eV) from the best of those, at the k-point (¼, ¼, ¼), with Γ too for the band edges. Spin–orbit coupling and zero-point motion are left out. Charged cells have Kumagai and Oba's correction, and vertical levels that of Gake et al., both in our own code, with the film's dielectric constants from perturbation theory in r²SCAN, at Γ in one to three of its cells.", "known_error": "In our tests, mostly on vacancies, H and main-group guests in oxides and nitrides, a site's thermodynamic level in HSE06 moved by 0.05 eV in VASP at the same structures (root mean square), by 0.2 in a cell four times as large, and by 0.2 with 60% more starts, which moved a mean of six sites by 0.1. Most hardly moved, and a few by 1 eV or more. Those starts moved HSE06's vertical levels by 0.4 eV, and formation energies in both HSE06 and r²SCAN by 0.2, apart from two sites in Si₃N₄. Where we compared them, HSE06's gaps of such cells lay from about 1.5 eV under measured ones (SiO₂ and AlN) to about 1 over (Nb₂O₅), so whether a level near an edge is in a real film's gap isn't settled.", "check_against_measurements": "In HSE06, eleven vertical levels in amorphous oxides were 0.9 eV from measured absorption, photoemission and detrapping energies (root mean square), which misses our bar of 0.6, though an absorption also has the attraction that these leave out. The error in a change was 1.2 eV, against 2.1 for predicting none. HSE06's thermodynamic levels in two silicate glasses failed against redox potentials in melts: under 80% of pairs were in order, and changes were worse than predicting none. A melt compensates each charge and these cells don't, and the errors follow the defect's charge, by about 1 eV for each unit.", "definitions": "A level is the Fermi level at which two relaxed charges are equal in energy, whatever barrier lies between them. A vertical level keeps the atoms of its first charge, and has no attraction between electron and hole. Each method's edges are its own highest filled and lowest empty levels of the same cell with nothing added. They can be tail states, and they and the film's own traps can lie on the miscoordinated atoms that a fast quench leaves. U is the level at which a charge gains an electron less that at which it loses one. It is given only at sites where every carrier is on or beside the defect, and the spin on the Re changes in both steps with no bond between anions made or broken, so its mean needn't be the difference of the mean levels. A carrier counts as spread if under about half of it lies in a sphere of 15 atoms' volume. So small a cell can't hold a shallow, hydrogen-like state. A state with no unpaired electron is spin-restricted. Each method has its own state of each charge, which is the lowest that it found, except that one with a spread carrier has to be 0.7 eV lower to count, and one with a carrier trapped elsewhere 0.5 eV. Charges that weren't tried can be lower, as the film itself can trap further carriers. A bond is any contact within 0.45 Å of the covalent radii's sum that no third atom bridges at over 80°. Formation energies have the Fermi level at the method's own valence edge, and exchange atoms with hcp Re and Ge. They leave out what the glass itself gained, where undoing the defect shows a gain. If the Re held all the change, its formal valence would be the charge plus 4. An atom's spin or share is that in its Voronoi cell.", "charges_tried": ["+2", "+1", "0", "−1"], "charges_left_out_as_too_large_for_the_cell": ["+3"], "site": "1 of 6", "place_angstrom": [8.21, 2.91, 2.11], "bonds_of_the_Ge_that_was_there_in_r2scan": "O at 1.74, O at 1.75, O at 1.75, O at 1.75 Å", "the_host_cells_atoms_by_number_of_bonds_in_r2scan": {"Ge": {"4": 36}, "O": {"2": 72}}, "structure_before_relaxing_made_from_the_r2scan_host": {"lattice_angstrom": [[11.444, -0.068, -0.373], [-0.068, 12.42, 0.459], [-0.373, 0.459, 12.699]], "positions_angstrom": {"Ge1": [3.76, 1.46, 8.54], "Ge2": [0.64, 10.19, 10.14], "Ge3": [9.76, 11.11, 5.65], "Ge4": [7.08, 12.01, 9.67], "Ge5": [5.91, 4.74, 8.58], "Ge6": [6.96, 0.12, 1.42], "Ge7": [3.32, 8.8, 7.38], "Ge8": [0.88, 7.41, 3.14], "Ge9": [10.49, 8.45, 7.55], "Ge10": [5.76, 1.45, 11.22], "Ge11": [6.03, 5.96, 5.7], "Ge12": [4.54, 4.21, 11.34], "Ge13": [0.27, 11.69, 3.42], "Ge14": [8.16, 3.76, 5.12], "Ge15": [1.44, 3.83, 12.11], "Ge16": [4.86, 7.42, 12.42], "Ge17": [2.68, 9.98, 2.54], "Ge18": [5.54, 9.24, 9.69], "Ge19": [11.09, 4.19, 6.23], "Ge20": [-0.17, 1.21, 6.78], "Ge21": [9.24, 10.26, 10.93], "Ge22": [9.39, 7.96, 2.38], "Ge23": [6.57, 2.08, 7.36], "Ge24": [7.41, 10.18, 3.67], "Ge25": [11.04, 1.77, 0.88], "Ge26": [1.26, 6.89, 6.11], "Ge27": [7.54, 7.35, 8.1], "Ge28": [0.89, 6.27, 0.23], "Ge29": [9.81, 11.58, 0.73], "Ge30": [2.2, 9.34, 12.5], "Ge31": [4.9, 8.51, 4.62], "Ge32": [7.41, 5.89, 1.35], "Ge33": [0.74, 2.91, 9.08], "Ge34": [9.13, 7.42, 12.09], "Ge35": [1.94, 11.64, 7.79], "O36": [2.0, 11.35, 3.38], "O37": [0.73, 11.54, 9.04], "O38": [10.75, 7.72, 3.42], "O39": [8.85, 8.56, 10.79], "O40": [8.56, 11.0, 12.35], "O41": [9.99, 7.98, 0.74], "O42": [-0.13, 2.69, 5.87], "O43": [2.2, 10.05, 10.9], "O44": [10.34, 1.03, 12.32], "O45": [4.0, 8.82, 8.98], "O46": [7.2, 0.84, 10.44], "O47": [-0.19, 7.68, 6.62], "O48": [9.27, 7.39, 8.2], "O49": [3.12, 3.36, 11.92], "O50": [4.82, 2.18, 7.36], "O51": [8.93, 3.19, 3.67], "O52": [0.53, 3.16, 10.78], "O53": [8.59, 9.48, 2.59], "O54": [8.43, 6.52, 2.62], "O55": [9.79, 12.65, 6.44], "O56": [5.65, 8.4, 11.22], "O57": [6.99, 0.42, 7.7], "O58": [0.75, 5.27, 5.72], "O59": [0.22, 4.37, 8.26], "O60": [11.0, 10.74, 1.7], "O61": [6.97, 1.68, 2.2], "O62": [11.59, 8.7, 8.89], "O63": [5.23, 5.09, 7.0], "O64": [6.9, 4.88, 4.66], "O65": [10.4, 6.26, 11.86], "O66": [4.81, 5.71, 12.12], "O67": [1.22, 12.79, 6.71], "O68": [9.61, 2.77, 1.06], "O69": [6.83, 8.86, 8.59], "O70": [6.88, 6.09, 9.13], "O71": [2.57, 7.23, 7.22], "O72": [4.83, 6.77, 4.71], "O73": [4.55, 9.16, 6.2], "O74": [8.69, -0.15, 1.33], "O75": [0.0, 0.98, 2.76], "O76": [1.9, 7.39, 4.55], "O77": [6.58, 8.83, 4.34], "O78": [4.05, 9.3, 3.34], "O79": [2.1, 10.03, 7.13], "O80": [0.99, 2.8, 0.84], "O81": [7.37, 2.39, 5.86], "O82": [7.71, 6.5, 12.42], "O83": [2.35, 2.47, 8.58], "O84": [0.73, 8.37, 12.38], "O85": [6.99, 3.35, 8.51], "O86": [9.37, 4.56, 6.12], "O87": [4.39, 1.25, 10.16], "O88": [9.79, 9.9, 6.9], "O89": [6.29, 11.24, 2.87], "O90": [8.56, 11.1, 9.56], "O91": [7.15, 7.08, 6.42], "O92": [11.1, 10.93, 4.53], "O93": [5.89, 3.14, 11.66], "O94": [1.48, 8.75, 2.23], "O95": [4.52, 4.48, 9.6], "O96": [3.01, 10.24, 0.84], "O97": [10.94, 10.61, 10.99], "O98": [3.29, 8.02, 12.79], "O99": [8.21, 11.12, 4.89], "O100": [0.92, 6.08, 1.99], "O101": [5.96, 0.07, 0.0], "O102": [3.44, 12.25, 8.41], "O103": [5.73, 10.94, 10.03], "O104": [7.15, 4.21, 1.62], "O105": [1.58, 5.57, 12.19], "O106": [-0.32, 1.65, 8.48], "O107": [6.05, 6.98, 1.27], "Re108": [8.21, 2.91, 2.11]}}, "gap_in_hse06_ev": 5.41, "gap_in_r2scan_ev": 4.13, "levels": [{"charges": "+2/+1", "above_valence_edge_in_hse06_ev": 2.07, "below_conduction_edge_in_hse06_ev": 3.33, "above_valence_edge_in_r2scan_ev": 1.4}, {"charges": "+1/0", "above_valence_edge_in_hse06_ev": 3.76, "below_conduction_edge_in_hse06_ev": 1.65, "above_valence_edge_in_r2scan_ev": 2.67}, {"charges": "0/−1", "above_valence_edge_in_hse06_ev": 4.54, "below_conduction_edge_in_hse06_ev": 0.87, "above_valence_edge_in_r2scan_ev": 3.72}], "vertical_levels": [{"from_charge": "+2", "to_charge": "+1", "above_valence_edge_in_hse06_ev": 3.38, "below_conduction_edge_in_hse06_ev": 2.03}, {"from_charge": "+1", "to_charge": "+2", "above_valence_edge_in_hse06_ev": 0.67, "below_conduction_edge_in_hse06_ev": 4.74}, {"from_charge": "+1", "to_charge": "0", "above_valence_edge_in_hse06_ev": 5.24, "below_conduction_edge_in_hse06_ev": 0.16}, {"from_charge": "0", "to_charge": "+1", "above_valence_edge_in_hse06_ev": 1.41, "below_conduction_edge_in_hse06_ev": 4.0}, {"from_charge": "0", "to_charge": "−1", "above_valence_edge_in_hse06_ev": 5.4, "below_conduction_edge_in_hse06_ev": 0.0}, {"from_charge": "−1", "to_charge": "0", "above_valence_edge_in_hse06_ev": 3.39, "below_conduction_edge_in_hse06_ev": 2.01}], "u_by_charge_in_hse06_ev": {"+1": 1.68, "0": 0.78}, "states_in_hse06": [{"charge": "+2", "unpaired_electrons": 1, "carriers": "on or beside the defect", "lowest_of_the_charges_tried_at_fermi_levels": "below 2.07 eV", "formation_energy_in_r2scan_ev": -1.38, "correction_included_in_hse06_ev": 1.35, "bonds_of_the_added_Re": "O at 1.76, O at 1.77, O at 1.77, O at 1.78 Å", "atoms_with_most_spin": [{"atom": "Re108", "spin": 0.65}, {"atom": "O104", "spin": 0.11, "from_the_added_atom_angstrom": 1.8, "bonds": "Re at 1.77, Ge at 1.83 Å"}], "unpaired_electrons_tried_in_either_method": [1], "starts": {"HSE06": 1, "r²SCAN": 7}, "largest_force_ev_per_angstrom": 0.011, "relaxed_positions_of_atoms_that_moved_over_0.15_angstrom": {"Ge6": [6.87, -0.01, 1.32], "Ge14": [8.14, 3.78, 5.27], "Ge25": [11.28, 1.77, 0.88], "Ge32": [7.39, 6.04, 1.25], "O38": [10.74, 7.48, 3.46], "O42": [-0.31, 2.65, 5.92], "O47": [-0.17, 7.51, 6.68], "O51": [8.73, 2.92, 3.74], "O55": [9.8, 12.56, 6.57], "O58": [0.87, 5.17, 5.78], "O60": [10.92, 10.89, 1.76], "O68": [9.76, 2.84, 1.24], "O74": [8.6, 0.09, 1.17], "O80": [1.1, 2.92, 0.86], "O86": [9.43, 4.65, 6.0], "O88": [9.75, 9.74, 6.76], "O94": [1.3, 8.88, 2.43], "O98": [3.25, 8.0, 12.65], "O104": [7.29, 4.22, 1.42]}}, {"charge": "+1", "unpaired_electrons": 2, "carriers": "on or beside the defect", "lowest_of_the_charges_tried_at_fermi_levels": "above 2.07 eV and below 3.76 eV", "formation_energy_in_r2scan_ev": 0.02, "correction_included_in_hse06_ev": 0.38, "bonds_of_the_added_Re": "O at 1.80, O at 1.82, O at 1.85, O at 1.86 Å", "atoms_with_most_spin": [{"atom": "Re108", "spin": 1.35}, {"atom": "O104", "spin": 0.17, "from_the_added_atom_angstrom": 1.8, "bonds": "Ge at 1.76, Re at 1.85 Å"}, {"atom": "O61", "spin": 0.15, "from_the_added_atom_angstrom": 1.9, "bonds": "Ge at 1.77, Re at 1.86 Å"}, {"atom": "O51", "spin": 0.14, "from_the_added_atom_angstrom": 1.8, "bonds": "Ge at 1.79, Re at 1.80 Å"}], "other_minima": [{"uncorrected_energy_over_this_in_hse06_ev": 0.11, "unpaired_electrons": 0}], "unpaired_electrons_tried_in_either_method": [0, 2], "starts": {"HSE06": 2, "r²SCAN": 15}, "largest_force_ev_per_angstrom": 0.022, "relaxed_positions_of_atoms_that_moved_over_0.15_angstrom": {"Ge25": [11.22, 1.76, 0.84], "O61": [6.79, 1.72, 1.96], "O68": [9.78, 2.84, 1.02], "O74": [8.62, 0.05, 1.21], "O80": [1.15, 2.8, 0.84], "O88": [9.75, 9.78, 6.77], "O94": [1.36, 8.84, 2.36], "O98": [3.29, 8.0, 12.64]}}, {"charge": "0", "unpaired_electrons": 1, "carriers": "on or beside the defect", "lowest_of_the_charges_tried_at_fermi_levels": "above 3.76 eV and below 4.54 eV", "formation_energy_in_r2scan_ev": 2.7, "bonds_of_the_added_Re": "O at 1.68, O at 1.93, O at 1.93, O at 1.93, O at 2.45, Ge at 2.55 Å", "atoms_with_most_spin": [{"atom": "Re108", "spin": 0.72}, {"atom": "O68", "spin": 0.15, "from_the_added_atom_angstrom": 1.9, "bonds": "Ge at 1.76, Re at 1.93 Å"}, {"atom": "O61", "spin": 0.12, "from_the_added_atom_angstrom": 1.9, "bonds": "Ge at 1.76, Re at 1.93 Å"}], "other_minima": [{"uncorrected_energy_over_this_in_hse06_ev": 0.08, "unpaired_electrons": 3}], "unpaired_electrons_tried_in_either_method": [1, 3], "starts": {"HSE06": 2, "r²SCAN": 13}, "largest_force_ev_per_angstrom": 0.007, "relaxed_positions_of_atoms_that_moved_over_0.15_angstrom": {"Ge1": [3.74, 1.59, 8.48], "Ge5": [5.95, 4.64, 8.32], "Ge6": [6.85, 0.23, 1.34], "Ge8": [0.88, 7.26, 3.21], "Ge11": [6.06, 5.93, 5.51], "Ge12": [4.57, 4.27, 11.04], "Ge13": [0.27, 11.88, 3.59], "Ge14": [8.08, 3.6, 4.72], "Ge15": [1.55, 3.98, 12.02], "Ge16": [4.87, 7.33, 12.26], "Ge17": [2.45, 9.91, 2.61], "Ge19": [10.96, 4.12, 6.16], "Ge21": [9.28, 10.43, 11.07], "Ge22": [9.35, 7.77, 2.6], "Ge23": [6.59, 2.0, 7.16], "Ge25": [11.45, 2.04, 1.12], "Ge29": [9.81, 12.08, 0.74], "Ge32": [7.42, 5.65, 1.35], "Ge34": [9.11, 7.54, 12.25], "O38": [10.69, 7.01, 3.4], "O39": [8.86, 8.74, 11.01], "O40": [8.7, 11.34, 12.44], "O41": [9.84, 8.06, 0.95], "O44": [10.6, 1.4, 12.51], "O45": [4.09, 8.7, 9.02], "O49": [3.21, 3.51, 11.81], "O51": [9.29, 1.34, 3.49], "O53": [8.95, 9.29, 3.29], "O54": [8.05, 6.63, 2.65], "O55": [9.78, 12.57, 6.72], "O56": [5.76, 8.51, 11.32], "O59": [-0.04, 4.33, 8.24], "O60": [10.62, 11.2, 2.0], "O61": [6.77, 1.61, 2.42], "O63": [5.24, 5.06, 6.79], "O64": [6.85, 4.82, 4.46], "O65": [10.39, 6.37, 12.04], "O66": [4.61, 5.98, 11.23], "O68": [10.11, 3.07, 1.63], "O70": [6.86, 5.99, 8.96], "O72": [4.86, 6.78, 4.57], "O74": [8.51, 0.64, 0.83], "O75": [0.48, 1.19, 2.9], "O77": [6.44, 8.99, 4.3], "O78": [3.86, 9.23, 3.33], "O80": [1.32, 3.04, 0.88], "O81": [7.29, 2.28, 5.62], "O83": [2.32, 2.61, 8.48], "O85": [7.08, 3.31, 8.23], "O86": [9.29, 4.43, 5.74], "O87": [4.32, 1.38, 10.12], "O88": [9.64, 9.8, 6.81], "O89": [6.72, 11.06, 2.47], "O92": [11.09, 11.14, 4.69], "O93": [5.91, 3.26, 11.55], "O94": [1.06, 8.86, 2.57], "O95": [4.58, 4.18, 9.3], "O96": [2.81, 10.17, 0.92], "O98": [3.43, 8.12, 12.79], "O99": [8.13, 11.27, 4.94], "O100": [1.24, 6.1, 1.96], "O101": [5.76, 0.26, -0.01], "O104": [7.66, 3.97, 1.69], "O105": [1.57, 5.72, 12.0], "O107": [5.79, 6.22, 1.09], "Re108": [8.51, 2.44, 2.49]}}, {"charge": "−1", "unpaired_electrons": 2, "carriers": "on or beside the defect", "lowest_of_the_charges_tried_at_fermi_levels": "above 4.54 eV", "formation_energy_in_r2scan_ev": 6.42, "correction_included_in_hse06_ev": 0.14, "bonds_of_the_added_Re": "O at 1.75, O at 1.96, O at 1.96, O at 2.05, O at 2.42, Ge at 2.51 Å", "atoms_with_most_spin": [{"atom": "Re108", "spin": 1.39}, {"atom": "O51", "spin": 0.23, "from_the_added_atom_angstrom": 1.7, "bonds": "Re at 1.75 Å"}, {"atom": "O68", "spin": 0.14, "from_the_added_atom_angstrom": 2.0, "bonds": "Ge at 1.74, Re at 1.96 Å"}], "unpaired_electrons_tried_in_either_method": [0, 2, 4], "starts": {"HSE06": 1, "r²SCAN": 15}, "largest_force_ev_per_angstrom": 0.056, "relaxed_positions_of_atoms_that_moved_over_0.15_angstrom": {"Ge1": [3.74, 1.61, 8.5], "Ge3": [9.65, 11.21, 5.73], "Ge5": [5.96, 4.66, 8.31], "Ge6": [6.87, 0.28, 1.36], "Ge8": [0.85, 7.23, 3.18], "Ge10": [5.68, 1.59, 11.2], "Ge11": [6.1, 5.92, 5.48], "Ge12": [4.57, 4.32, 11.02], "Ge13": [0.24, 11.94, 3.63], "Ge14": [8.13, 3.55, 4.69], "Ge15": [1.56, 3.98, 12.03], "Ge16": [4.9, 7.35, 12.27], "Ge17": [2.39, 9.89, 2.62], "Ge19": [10.93, 4.14, 6.22], "Ge21": [9.3, 10.49, 11.1], "Ge22": [9.33, 7.74, 2.59], "Ge23": [6.58, 2.02, 7.17], "Ge25": [11.51, 2.09, 1.2], "Ge27": [7.55, 7.29, 7.95], "Ge29": [9.82, 12.17, 0.78], "Ge32": [7.42, 5.57, 1.32], "Ge34": [9.08, 7.57, 12.24], "O36": [1.88, 11.3, 3.47], "O38": [10.67, 6.96, 3.39], "O39": [8.86, 8.8, 11.02], "O40": [8.75, 11.41, 12.46], "O41": [9.86, 8.06, 0.96], "O44": [10.64, 1.45, 12.58], "O47": [-0.11, 7.87, 6.57], "O49": [3.22, 3.54, 11.79], "O51": [9.46, 1.06, 3.29], "O53": [8.98, 9.25, 3.33], "O54": [8.02, 6.62, 2.6], "O55": [9.75, 12.63, 6.71], "O56": [5.77, 8.52, 11.31], "O58": [0.69, 5.26, 5.88], "O59": [-0.06, 4.33, 8.3], "O60": [10.6, 11.25, 2.03], "O61": [6.81, 1.55, 2.54], "O63": [5.28, 5.07, 6.77], "O64": [6.91, 4.81, 4.45], "O65": [10.36, 6.41, 11.99], "O66": [4.58, 6.03, 11.2], "O68": [10.22, 3.13, 1.74], "O70": [6.89, 6.01, 8.93], "O72": [4.89, 6.76, 4.55], "O74": [8.48, 0.74, 0.74], "O75": [0.67, 1.21, 2.92], "O76": [1.9, 7.23, 4.58], "O77": [6.42, 8.99, 4.18], "O78": [3.8, 9.19, 3.32], "O80": [1.39, 3.06, 0.91], "O81": [7.28, 2.29, 5.63], "O83": [2.32, 2.62, 8.5], "O85": [7.07, 3.3, 8.27], "O86": [9.26, 4.41, 5.82], "O87": [4.32, 1.4, 10.13], "O89": [6.84, 11.06, 2.39], "O90": [8.58, 11.23, 9.7], "O91": [7.16, 7.09, 6.27], "O92": [11.08, 11.14, 4.72], "O93": [5.92, 3.31, 11.51], "O94": [1.02, 8.83, 2.54], "O95": [4.57, 4.23, 9.28], "O96": [2.77, 10.18, 0.93], "O98": [3.46, 8.17, 12.81], "O99": [8.08, 11.21, 4.99], "O100": [1.21, 6.08, 1.92], "O101": [5.75, 0.33, 0.03], "O104": [7.66, 3.92, 1.55], "O105": [1.54, 5.72, 11.96], "O107": [5.79, 6.2, 1.08], "Re108": [8.59, 2.37, 2.52]}}]}